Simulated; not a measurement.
{"formula": "Na2ZnV2O7", "space_group": "P-42_1m", "property": "elastic stiffness", "method": {"name": "r²SCAN, from the stresses under small strains with the atoms relaxed, at 0 K", "program": "dft", "known_error": "In our tests of r²SCAN on semiconductors and insulators without moments, the bulk modulus was typically 6% from the measured one (167 crystals), and the shear modulus 4%, mostly too high (57)."}, "notes": ["The remaining notes are on the crystal's structure and ground state.", "In a chromate or an alkali metal's vanadate, the gap in r²SCAN can be too wide, as four were by 15 to 23% in our tests."], "caution": "Some of these results are doubtful; see the notes after them.", "values": {"bulk_modulus_GPa": null, "shear_modulus_GPa": null, "young_modulus_GPa": null, "poisson_ratio": null, "elastically_stable": null, "elastic_constants_GPa": null, "density_g_per_cm3": 3.14}, "structure": {"cell": {"a": 8.248, "c": 5.062}, "sites": [["Na", "4e", 0.1639, 0.6639, 0.4915], ["Zn", "2a", 0, 0, 0], ["V", "4e", 0.3548, 0.8548, 0.0776], ["O", "2c", 0, 0.5, 0.7975], ["O", "4e", 0.3526, 0.8526, 0.7527], ["O", "8f", 0.0954, 0.171, 0.7924]], "relaxed_in": "r²SCAN", "starting_structure": "a calculated one from the Materials Project"}, "ground_state": {"method": "r²SCAN", "program": "dft", "energy_above_hull_meV_per_atom": 12, "magnetic_order": "none"}, "notes_on_the_results": {"notes": ["A strain of about 1% moves atoms by up to 0.27 Å, too far for the stresses to be taken as linear in it, so there are no reliable elastic constants. The crystal is very soft along that motion, or unstable. Atoms of the site Na move furthest, one of them roughly along [1−10], under the strain ε₂ = +1%, ε₅ = +1.5% (x along a and y in the plane of a and b).", "A linear fit to the stresses all the same gives, in GPa, C₁₁ = 43.8, C₁₂ = 71.2, C₁₃ = 24.4, C₃₃ = 52.0, C₄₄ = 7.1, C₆₆ = 31.2 (atoms relaxed under strains of about 1%, x along a and y in the plane of a and b). By those the crystal would be mechanically unstable, but such a fit can't show that it is. These numbers may be far off, and don't count as results."]}, "run_times": {"this_property": ["r²SCAN relaxation in a fixed cell for the elastic constants, 4 runs (24 atoms, 54 k-points): from 23 s (5 steps) to 52 s (8 steps) on 16 vCPUs (AMD EPYC), summing to 2.4 min."]}}